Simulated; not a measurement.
{"formula": "Li3Cr2TiSe6", "space_group": "C2/m", "property": "magnetic ground state among collinear orders", "method": {"name": "r²SCAN", "program": "dft", "known_error": "On insulators without a U in our tests, it told rightly whether a magnet has a net moment or is an antiferromagnet in 124 of 135, missed measured ordered moments by 0.4 μB on average, and gave an order to 9 of 22 that really have none. Its competing phases and elements may have used any of our builds. Put on one zero, their energies agreed within 0.13 meV per atom in nine of ten, but about one magnetic run in fifty ended in another state."}, "notes": ["The moments are spins alone, and a site's is that within a sphere whose radius is about 0.4 of its atom's shortest bond.", "A label such as Se1 counts that element's sites, in the structure's order."], "caution": "Some of these results are doubtful; see the notes after them.", "values": {"magnetic_order": "ferromagnetic", "kind_of_order_is_decided_in_this_method": false, "net_moment_μB_per_formula_unit": 7.0, "magnetisation_T": 0.36, "site_moments_μB": {"Cr": 2.98, "Ti": 0.83, "Se1": -0.06, "Se2": -0.07}, "list_of_orders": [{"order": "parallel spins", "energy_meV_per_magnetic_atom": 0}, {"order": "spins opposed in none of the Cr–Ti pairs at 3.69 Å, none of the Cr–Cr pairs at 3.71 Å and half of the Ti–Ti pairs at 6.66 Å", "energy_meV_per_magnetic_atom": 0.2}, {"order": "spins opposed in none of the Cr–Ti pairs at 3.69 Å, none of the Cr–Cr pairs at 3.71 Å and all of the Ti–Ti pairs at 6.66 Å", "energy_meV_per_magnetic_atom": 0.3}, {"order": "spins opposed in all of the Cr–Ti pairs at 3.69 Å, all of the Cr–Cr pairs at 3.71 Å and all of the Ti–Ti pairs at 6.66 Å", "energy_meV_per_magnetic_atom": 11.8}, {"order": "Cr opposed to Ti (spins opposed in all of the Cr–Ti pairs at 3.69 Å, none of the Cr–Cr pairs at 3.71 Å and none of the Ti–Ti pairs at 6.66 Å)", "energy_meV_per_magnetic_atom": 15.3}]}, "structure": {"cell": {"a": 6.379, "b": 11.249, "c": 6.658, "beta": 108.73}, "sites": [["Li", "2a", 0, 0, 0], ["Li", "4g", 0, 0.3295, 0], ["Cr", "4h", 0, 0.1658, 0.5], ["Ti", "2d", 0, 0.5, 0.5], ["Se", "4i", 0.2384, 0, 0.7306], ["Se", "8j", 0.2434, 0.3285, 0.7269]], "relaxed_in": "r²SCAN", "starting_structure": "a calculated one from the Alexandria database"}, "ground_state": {"method": "r²SCAN", "program": "dft", "energy_above_hull_meV_per_atom": 30}, "notes_on_the_results": {"notes": ["By their coarse meshes of k-points, the list's energies can be several meV off.", "The magnetic order is undecided, since the lowest states are too close to rank with confidence. One of them has opposed spins and no net moment, and the values are for another.", "This is the lowest state found from 21 collinear starts. The list's distances and energies, per Cr or Ti atom, are from rougher runs with fewer k-points, on the structure relaxed from parallel spins. With the full k-points, and relaxed only where that promised a gain, the best other state of short period (spins opposed in none of the Cr–Ti pairs at 3.69 Å, none of Cr–Cr at 3.71 Å and all of Ti–Ti at 6.66 Å) lies 0.3 meV per Cr or Ti atom higher. An order that turns over less often, as with two layers up and two down, or unevenly, as with one spin in four, lies closer to parallel spins, at +0.1 meV per Cr or Ti atom with the full k-points, but isn't counted as the best other state. The gap depends on the order: in r²SCAN and on the same k-points, another state, with opposed spins and no net moment, has a gap that is 0.06 eV wider. The list leaves out further states, from +6.3 up.", "Without a U, the gap in r²SCAN of a compound with moments on an open d shell can be several times too narrow."]}}